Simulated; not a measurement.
{"formula": "Sc3CoSi2", "space_group": "Pnma", "property": "Bader charges", "method": {"name": "r²SCAN, with Bader's analysis of the density", "program": "our DFT code", "known_error": "In our tests on over 100 crystals, our DFT code's and VASP's mean charges of an element differed by 0.01 e in the median, and by about 0.3 e at most, in perchlorates, where our DFT code's match a calculation with all the electrons."}, "notes": ["Sites are numbered by element in the order of the structure's list, and are given only where an element's atoms differ by 0.05 e or more.", "A Bader charge is not an oxidation state: in a salt it's usually smaller, and in an alloy it also counts how the atoms share the space.", "Our own script averages the atoms' charges, and gives any maximum of the density on a bond between two like atoms of a non-metal or metalloid to those atoms.", "Electrons between the atoms, as in an electride, count as an atom's unless the density has a maximum there.", "The remaining notes are on the crystal's structure and ground state.", "r²SCAN puts the magnetic metals Cr, Fe and Co too low in energy beside many of their compounds, so one that has been made can seem unstable, most of all where that element is among its competing phases.", "r²SCAN can give a metal moments that are too large, or that the real one lacks, and can choose the wrong order."], "caution": "The crystal's structure or ground state is in some doubt; see the notes after the results.", "structure": {"cell": {"a": 10.698, "b": 4.019, "c": 9.908}, "sites": [["Sc", "4c", 0.0516, 0.25, 0.1324], ["Sc", "4c", 0.2266, 0.25, 0.8058], ["Sc", "4c", 0.3668, 0.25, 0.0701], ["Co", "4c", 0.1223, 0.25, 0.3821], ["Si", "4c", 0.3112, 0.25, 0.5039], ["Si", "4c", 0.4868, 0.25, 0.8266]], "relaxed_in": "r²SCAN", "starting_structure": "a calculated one from the Alexandria database"}, "values": {"mean_charges_e": {"Sc": 1.49, "Co": -1.08, "Si": -1.69}, "charges_of_unlike_sites_e": {"Sc1": 1.52, "Sc2": 1.48, "Sc3": 1.46, "Si1": -1.91, "Si2": -1.47}, "mean_basin_volumes_Å3": {"Sc": 11.8, "Co": 17.6, "Si": 26.7}}, "ground_state": {"method": "r²SCAN", "program": "our DFT code", "energy_above_hull_meV_per_atom": 62, "magnetic_order": "ferrimagnetic", "kind_of_order_is_decided_in_this_method": false}, "notes_on_the_results": {"notes": ["The remaining notes are on the crystal's structure and ground state.", "The magnetic order is undecided, since the lowest states are too close to rank with confidence."]}, "run_times": {"this_property": ["Our DFT code, r²SCAN single point with Bader charges (24 atoms, 224 k-points, spin-polarised): 1.8 min on 16 vCPUs (AMD EPYC)."]}}